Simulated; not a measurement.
{"formula": "NiPd5As", "space_group": "P4/mmm", "property": "altermagnetism and spin splitting", "method": {"name": "r²SCAN", "program": "dft", "known_error": "Its classing of a given order agreed with a second analysis for all 137 antiferromagnets in our tests, so it is as sure as the calculated order and structure."}, "notes": ["In the calculated order, spins are opposed in half of the Ni–Ni pairs at 3.95 Å and in all at 5.59 Å. The real crystal's pattern can be another.", "The remaining notes are on the crystal's structure and ground state.", "r²SCAN can give a metal moments that are too large, or that the real one lacks, and can choose the wrong order."], "caution": "The crystal's structure or ground state is in some doubt; see the notes after the results.", "values": {"is_altermagnet": false, "largest_spin_moment_within_a_sphere_μB": 1.37}, "structure": {"cell": {"a": 3.953, "c": 6.823}, "sites": [["Ni", "1a", 0, 0, 0], ["Pd", "1c", 0.5, 0.5, 0], ["Pd", "4i", 0, 0.5, 0.2777], ["As", "1d", 0.5, 0.5, 0.5]], "relaxed_in": "r²SCAN", "starting_structure": "a calculated one from the Alexandria database"}, "ground_state": {"method": "r²SCAN", "program": "dft", "energy_above_hull_meV_per_atom": 41, "magnetic_order": "antiferromagnetic"}, "notes_on_the_results": {"notes": ["It isn't an altermagnet, since a translation takes one spin's atoms to the other's, which makes the two spins' bands the same at every k-point. None of the orders that were searched is one.", "The remaining notes are on the crystal's structure and ground state.", "In its magnetic order, a distortion strains the crystal by up to 0.5% and shifts atoms by up to 0.02 Å, which is averaged out in the structure that is given."]}}